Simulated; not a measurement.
{"formula": "SrPtSn2", "space_group": "Cmcm", "property": "plasma frequency and Fermi velocity", "method": {"name": "r²SCAN", "program": "The DFT code and BoltzTraP2 26.3.1", "known_error": "In our tests on 28 metals, its plasma frequencies missed the measured ones by 13% in the median and were mostly too high, most of all in the magnets Fe and FeSn, at 1.7 and 2.6 times the measured."}, "notes": ["BoltzTraP2 interpolated the bands from 1130 irreducible k-points. The sums over the Fermi surface are at 300 K, without spin–orbit coupling. The plasma frequency is Drude's, unscreened. All electrons are taken to have one mean free path λ, which isn't calculated. Correlations that make electrons heavier are left out."], "values": {"plasma_frequency_eV": 4.36, "rms_fermi_velocity_1e5_m_per_s": 6.96, "resistivity_times_mean_free_path_1e-16_ohm_m2": 18.9, "lowest_plasma_frequency_eV": 3.35, "highest_plasma_frequency_eV": 5.03, "resistivity_times_mean_free_path_along_best_axis_1e-16_ohm_m2": 14.2, "resistivity_times_mean_free_path_along_worst_axis_1e-16_ohm_m2": 28.9}, "structure": {"cell": {"a": 4.701, "b": 19.365, "c": 4.62}, "sites": [["Sr", "4c", 0, 0.1105, 0.25], ["Pt", "4c", 0, 0.3208, 0.25], ["Sn", "4c", 0, 0.4567, 0.25], ["Sn", "4c", 0, 0.7502, 0.25]], "relaxed_in": "r²SCAN", "starting_structure": "a calculated one from the Open Quantum Materials Database"}, "ground_state": {"method": "r²SCAN", "program": "dft", "energy_above_hull_meV_per_atom": 0, "magnetic_order": "none"}, "notes_on_the_results": {"notes": ["The plasma frequency is 5.03 eV along c, 4.51 along a and 3.35 along b, with a root mean square of 4.36. On their own k-mesh, these sums have 0.39 states per eV and atom at the Fermi level.", "The resistivity times λ is 14.2 × 10⁻¹⁶ Ω m² along c, 18.6 along a and 28.9 along b, with a harmonic mean of 18.9."]}, "run_times": {"this_property": ["r²SCAN single point with band energies (8 atoms, 200 k-points, bands at 70 k-points): 23 s on 4 vCPUs (AMD EPYC).", "r²SCAN single point with band energies, 6 runs (8 atoms, 200 k-points): from 9 s (bands at 176 k-points) to 28 s (bands at 1,130 k-points) on 16 vCPUs (AMD EPYC), summing to 1.8 min.", "BoltzTraP2, band interpolation and Boltzmann transport, 4 runs (8 atoms, 5 bands): from 5 s (70 irreducible k-points) to 10 s (1,130 irreducible k-points) on 4 vCPUs (AMD EPYC), summing to 28 s.", "Together these used 31 vCPU-minutes."]}}